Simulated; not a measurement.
{"formula": "TmAgSe2", "space_group": "P2_12_12_1", "property": "large polarons", "method": {"name": "r²SCAN, by Fröhlich's model and Feynman's solution of it, from the band masses, the Born charges and the vibrations at Γ", "program": "our DFT code", "known_error": "In our tests on six simple semiconductors and halides, the electrons' coupling lay within 20% of the value that follows from measurements in five (listed by Devreese, arXiv:cond-mat/0004497) and was half of it in CuCl (whose measured phonon we took from memory), and holes, edges of d or f bands and compounds of Pb, Bi or Po weren't tested; none of those tests used our PAW files with 4f in the core."}, "notes": ["Spin–orbit coupling is left out. Where an edge is made of the levels of Se, other than s levels, it can change that carrier's mass severalfold, and the other values change with the mass.", "With 4f held in the core, the band edges are those of the other electrons, and the real crystal may have a 4f level between them.", "Masses are in electron masses, at the polar phonons' energy from each band edge, and α is the Fröhlich coupling. The model leaves out short-range forces, which can trap a carrier whatever its α.", "The remaining notes are on the crystal's structure and ground state.", "Tm is calculated as trivalent, with its 4f electrons held in the core, so their moment and levels are left out. Its PAW file is pslibrary's, regenerated with an added f projector that was set by agreement with VASP.", "Tm's empty 4f level may really lie below the conduction band, and narrow the gap.", "r²SCAN puts Cu's and Ag's filled d levels too high, so such a compound's gap is typically 0.6 to 1.1 eV too narrow, and can close."], "values": {"electron_frohlich_coupling": 1.59, "electron_polaron_binding_meV": 38, "electron_polaron_mass_m_e": 1.3, "hole_frohlich_coupling": 1.32, "hole_polaron_binding_meV": 31, "hole_polaron_mass_m_e": 0.75, "mean_longitudinal_polar_phonon_meV": 23}, "structure": {"cell": {"a": 4.169, "b": 6.803, "c": 13.614}, "sites": [["Ag", "4a", 0.0122, 0.208, 0.3761], ["Tm", "4a", 0.2275, 0.7098, 0.3715], ["Se", "4a", 0.2271, 0.585, 0.7258], ["Se", "4a", 0.2324, 0.9846, 0.5276]], "relaxed_in": "r²SCAN", "starting_structure": "a calculated one from the Materials Project"}, "ground_state": {"method": "r²SCAN", "program": "our DFT code", "energy_above_hull_meV_per_atom": 5, "magnetic_order_without_4f_moments": "none"}, "notes_on_the_results": {"notes": ["ε∞ is 7.65 and ε₀ is 16.4, and 1/ε∞ − 1/ε₀, as a mean over directions, is 0.0696. The longitudinal polar modes that screen most lie between 20 and 26 meV.", "Electrons, at Γ: the conductivity mass is 0.90, and α uses ⟨√m⟩² = 0.91, over 2 bands. Summed over the polar modes, α is 1.59, and with a mean phonon of 23 meV the length √(ħ/2mω) is 13.4 Å. The polaron is bound by 37.9 meV, and its mass is 1.3. With the band's anisotropy, the coupling adds to the polaron's mass, to first order, as α = 1.89 would in a round band. The bands' mixing, which is left out, would make the polaron heavier. By direction and band, the masses run from about 0.24 to 2.1 or more, so one mass stands for them only roughly.", "Holes, at Γ: the conductivity mass is 0.58, and α uses ⟨√m⟩² = 0.59. Summed over the polar modes, α is 1.32, and with a mean phonon of 23 meV the length √(ħ/2mω) is 16.6 Å. The polaron is bound by 31.2 meV, and its mass is 0.75.", "Each band within 0.12 eV of an edge is calculated out to 0.4 Å⁻¹ from it, and interpolated smoothly between the calculated directions. The conductivity mass is from the carriers' mean squared speed in those bands, by Boltzmann's weights. Their kT is set to two fifths of the phonons' energy, so that a parabolic band's current would be carried at that energy.", "For the coupling and the range of masses, a band is taken as a parabola in each direction, which understates α and the polaron's mass where it flattens further out. Where it doesn't reach the phonons' energy, the parabola is fitted where it comes nearest to that, and is rough. In the coupling, a split-off band counts by its Boltzmann factor at 300 K, or is left out if it's over 0.04 eV away and flat in some direction. A polaron's mass is the conductivity mass times the factor that Feynman's whole solution gives for the ellipsoid that best fits its band.", "The remaining notes are on the crystal's structure and ground state.", "The crystal lies 5 meV per atom above another structure of this formula, one built by analogy with a form of TmAgTe₂, in space group P-42_1m."]}, "run_times": {"this_property": ["Our DFT code, r²SCAN DFPT Γ-point phonons, permittivity and Born charges with their ground state (16 atoms, 48 k-points, 960-point k-mesh for the field's response in a reduced basis): 4.7 min on one H100 GPU.", "Our DFT code, r²SCAN single point with band energies (16 atoms, 24 k-points, bands at 56 k-points): 43 s on 16 vCPUs (Intel Xeon).", "Our DFT code, r²SCAN single point with band energies (16 atoms, 24 k-points, bands at 10 k-points): 61 s on 4 vCPUs (Intel Xeon).", "Together these used 16 vCPU-minutes and 4.7 min of an H100."]}}